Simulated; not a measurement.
{"formula": "NbVSn", "space_group": "I4mm", "property": "plasma frequency and Fermi velocity", "method": {"name": "r²SCAN", "program": "The DFT code and BoltzTraP2 26.3.1", "known_error": "In our tests on 28 metals, its plasma frequencies missed the measured ones by 13% in the median and were mostly too high, most of all in the magnets Fe and FeSn, at 1.7 and 2.6 times the measured."}, "notes": ["BoltzTraP2 interpolated the bands from 338 irreducible k-points. The sums over the Fermi surface are at 300 K, without spin–orbit coupling. The plasma frequency is Drude's, unscreened. All electrons are taken to have one mean free path λ, which isn't calculated. Correlations that make electrons heavier are left out.", "These are the figures of the magnetic order that is given, and can change much with that order."], "caution": "The crystal's structure or ground state is in some doubt; see the notes after the results.", "values": {"plasma_frequency_eV": 3.23, "rms_fermi_velocity_1e5_m_per_s": 4.06, "resistivity_times_mean_free_path_1e-16_ohm_m2": 20.4, "lowest_plasma_frequency_eV": 3.21, "highest_plasma_frequency_eV": 3.27, "resistivity_times_mean_free_path_along_best_axis_1e-16_ohm_m2": 20.0, "resistivity_times_mean_free_path_along_worst_axis_1e-16_ohm_m2": 20.7, "spin_polarisation_of_current_percent": 21}, "structure": {"cell": {"a": 3.417, "c": 9.026}, "sites": [["Nb", "2a", 0, 0, 0], ["V", "2a", 0, 0, 0.3567], ["Sn", "2a", 0, 0, 0.6828]], "relaxed_in": "r²SCAN", "starting_structure": "a calculated one from the Alexandria database"}, "ground_state": {"method": "r²SCAN", "program": "dft", "energy_above_hull_meV_per_atom": 87, "magnetic_order": "ferromagnetic", "kind_of_order_is_decided_in_this_method": false}, "notes_on_the_results": {"notes": ["The plasma frequency is 3.21 eV in the ab plane and 3.27 along c, with a root mean square of 3.23.", "The resistivity times λ is 20.7 × 10⁻¹⁶ Ω m² in the ab plane and 20.0 along c, with a harmonic mean of 20.4.", "The mean plasma frequency is 2.52 eV for the majority spin and 2.03 eV for the minority spin, which add in squares. In these sums the two spins have 0.17 and 0.25 states per eV and atom, with root-mean-square velocities of 4.95 and 3.31 × 10⁵ m/s. With one relaxation time, the current's spin polarisation is 21%, in favour of the majority spin.", "The remaining notes are on the crystal's structure and ground state.", "The magnetic order is undecided, since the lowest states are too close to rank with confidence. DFT often gives a metal weak moments that the real one lacks, so this one's may not be real."]}, "run_times": {"this_property": ["r²SCAN single point with band energies, 2 runs (3 atoms, 4,000 k-points, spin-polarised): 34 s (bands at 153 k-points) and 43 s (bands at 320 k-points) on 4 vCPUs (AMD EPYC).", "r²SCAN single point with band energies (3 atoms, 4,000 k-points, bands at 338 k-points, spin-polarised): 14 s on 16 vCPUs (AMD EPYC).", "BoltzTraP2, band interpolation and Boltzmann transport, 2 runs (3 atoms, 7 bands): 10 s (338 irreducible k-points) and 11 s (153 irreducible k-points) on 4 vCPUs (AMD EPYC).", "Together these used 10 vCPU-minutes."]}}